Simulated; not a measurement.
{"formula": "MgCrN2", "space_group": "Pna2_1", "property": "band gap", "method": {"name": "HSE06, without phonons or spin–orbit coupling", "program": "dft", "known_error": "In our tests on 44 magnetic insulators of 3d metals, HSE06 missed the measured gap, mostly an edge of absorption, by 0.7 eV on average, and was usually too wide."}, "notes": ["The least direct gap is taken within one spin.", "HSE06's band edges were sought on its k-mesh, at points where the ground state's bands lie at or near their edges, and where its own levels pointed to a narrower gap. So a place that symmetry doesn't fix is usually taken from those bands, and is only rough.", "HSE06 can open a false gap in a magnetic chalcogenide, pnictide or intermetallic compound of V, Cr, Fe, Co or Ni that is really a metal, or make a real gap far too wide: in one of our tests three times the measured one.", "Coordinates of k are in the reciprocal axes of the conventional cell.", "The remaining notes are on the crystal's structure and ground state.", "r²SCAN can give a metal moments that are too large, or that the real one lacks, and can choose the wrong order."], "caution": "The crystal's structure or ground state is in some doubt; see the notes after the results.", "values": {"band_gap_eV": 0.77, "gap_type": "indirect", "valence_top_at": "near k = (0.17, 0.25, 0)", "conduction_bottom_at": "near k = (0.12, 0, 0.01)", "least_direct_gap_eV": 0.82, "least_direct_gap_at": "near k = (0.14, 0.05, 0)"}, "structure": {"cell": {"a": 5.621, "b": 6.552, "c": 5.062}, "sites": [["Mg", "4a", 0.09, 0.1222, 0], ["Cr", "4a", 0.0739, 0.6278, 0.0091], ["N", "4a", 0.0604, 0.6056, 0.3745], ["N", "4a", 0.1039, 0.1443, 0.4183]], "relaxed_in": "r²SCAN", "starting_structure": "a calculated one from the Materials Project"}, "ground_state": {"method": "r²SCAN", "program": "dft", "energy_above_hull_meV_per_atom": 55, "band_gap_eV": 0.0, "magnetic_order": "ferromagnetic"}, "notes_on_the_results": {"notes": ["At their nearest, the two edges' k-points lie 0.25 Å⁻¹ apart.", "Both edges belong to the majority spin.", "The structure was relaxed as a metal's, since r²SCAN leaves it no gap.", "The remaining notes are on the crystal's structure and ground state.", "Another structure of this formula, one built by analogy with a form of MgMnN₂, in space group C2/m, lies 21 meV per atom below the crystal.", "The ground state's bands, in r²SCAN, touch or overlap only slightly, and that functional can close a real gap."]}, "run_times": {"this_property": ["HSE06 single point with band energies, 5 runs (16 atoms, 72 k-points, spin-polarised): from 68 s (bands at 11 k-points) to 1.9 min (bands at 15 k-points) on 16 vCPUs (AMD EPYC), summing to 7.3 min.", "PBEsol+U single point, 4 runs (16 atoms, 3×3×3 k-mesh, spin-polarised): 10 to 17 s each on 4 vCPUs (Intel Xeon), summing to 48 s.", "PBEsol+U search for the lowest filling of the orbitals (16 atoms, 3×3×3 k-mesh, spin-polarised, light settings): 13 s on 4 vCPUs (Intel Xeon).", "Together these used 2.0 vCPU-hours."]}}